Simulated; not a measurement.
{"formula": "Sr3Ti2O7", "space_group": "I4/mmm", "property": "relaxed structure and ground state", "method": {"name": "r²SCAN+D4", "program": "dft", "in_general": "The crystal is relaxed with density functional theory in a plane-wave PAW code, using r²SCAN+D4, with spin. That is r²SCAN, a meta-GGA functional, with the D4 correction for dispersion forces. DFT starts from a learned potential's guess (PET-MAD or PET-OMat) where that lies near the starting structure, and from the starting structure too where the guess goes far. A few collinear magnetic orders are tried wherever a moment survives, and the relaxation keeps the starting symmetry unless such an order lowers it. All this is at 0 K, for perfectly ordered crystals, without zero-point energy, spin–orbit coupling or a Hubbard U. D4 adds an attraction between pairs of atoms, whose strength goes by their elements, their numbers of neighbours and their estimated charges, and a term for triples. For many elements the pairs' strength can change abruptly with the number of neighbours, which put steps of up to 40 meV per atom in the energies of their measured crystals as we scaled the cells. Such steps turned up with Be, Na, Mg, K, Ca, Cr, Mn, Fe, Co, Ni, Rb, Sr, Tc, Ru, Pd, In, Sn, Cs, Ba, Eu, Re, Os, Tl and Pb, though seldom with some of them. Smaller ones, of up to about 7 meV per atom, also turned up with some of the other elements, most often Mo and W."}, "notes": ["The dispersion term of r²SCAN+D4 can change abruptly with an atom's number of neighbours. As we scaled measured crystals' cells, this put steps of up to 14 meV per atom in the energies of some with Sr. We didn't check this crystal or its elements' references for such a step. One could make its cell and energy wrong."], "values": {"volume_Å3_per_atom": 12.83, "density_g_per_cm3": 5.08, "formation_energy_eV_per_atom": -3.445, "band_gap_eV": 2.36, "least_direct_gap_eV": 2.63, "magnetic_order": "none"}, "structure": {"cell": {"a": 3.894, "c": 20.3}, "sites": [["Sr", "2a", 0, 0, 0], ["Sr", "4e", 0, 0, 0.1844], ["Ti", "4e", 0, 0, 0.4024], ["O", "2b", 0, 0, 0.5], ["O", "4e", 0, 0, 0.3063], ["O", "8g", 0, 0.5, 0.0961]], "relaxed_in": "r²SCAN+D4", "starting_structure": "a measured one from the Crystallography Open Database", "before_relaxation": {"space_group": "I4/mmm", "cell": {"a": 3.899, "c": 20.4}, "sites": [["Sr", "2a", 0, 0, 0], ["Sr", "4e", 0, 0, 0.185], ["Ti", "4e", 0, 0, 0.405], ["O", "2b", 0, 0, 0.5], ["O", "4e", 0, 0, 0.31], ["O", "8g", 0, 0.5, 0.095]]}}, "measured": ["Measured at an unlisted temperature: a = 3.899 Å and c = 20.400 Å (Roczniki Chemii 33, 239, 1959; COD 1530317). The relaxed volume is 0.8% smaller. In the measured cell, the relaxed fractional coordinates put every atom within 0.08 Å of its measured place."], "notes_on_the_results": {"notes": ["Relaxed Sr₃Ti₂O₇: space group I4/mmm, 12 atoms in the primitive cell, 12.83 Å³ per atom, 5.08 g/cm³", "Neighbours: Sr1 has 12 O (4 at 2.75 and 8 at 2.76 Å) [SrO₁₂ cuboctahedron]. Sr2 has 9 O (1 at 2.48, 4 at 2.65 and 4 at 2.76 Å). Ti has 6 O (5 at 1.95 and 1 at 1.98 Å) [TiO₆ octahedron]. O1 has 2 Ti at 1.98 Å (180° apart) and 4 Sr at 2.75 Å. O2 has 1 Ti at 1.95 Å and 5 Sr (1 at 2.48 and 4 at 2.76 Å). O3 has 2 Ti at 1.95 Å (178° apart) and 4 Sr (2 at 2.65 and 2 at 2.76 Å). The shortest Sr–Ti distance is 3.27 Å, Sr–Sr 3.74 Å and Ti–Ti 3.89 Å.", "Formation energy: −3.445 eV per atom, from fcc Sr (space group Fm-3m, ferromagnetic in r²SCAN+D4, unlike the real metal; the moments lower it by about 8 meV per atom), ω-Ti (space group P6/mmm; r²SCAN+D4 puts this form 18 meV per atom lower than hcp Ti) and O₂ molecules.", "Magnetism: no moments survive from a start with parallel spins.", "Band gap (r²SCAN+D4): 2.36 eV, indirect, from the zone-boundary point k = (0.5, 0.5, 0) to Γ. The least direct gap is 2.63 eV, at Γ. Here k is in the reciprocal axes of the conventional cell."]}, "run_times": {"this_calculation": ["r²SCAN+D4 single point, 2 runs (12 atoms): 6 s (64 k-points, spin-polarised) and 8 s (256 k-points) on 4 vCPUs.", "r²SCAN+D4 relaxation (12 atoms, 64 k-points, 8 steps): 9 s on 4 vCPUs (Intel Xeon).", "r²SCAN+D4 single point with band energies, 2 runs (12 atoms, 64 k-points): 6 s (bands at 20 k-points) and 9 s (bands at 56 k-points) on 4 vCPUs.", "Together these used 2.5 vCPU-minutes."]}}